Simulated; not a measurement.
{"formula": "Ag2HgGeS4", "space_group": "I-42m", "property": "electronic permittivity and Born charges", "method": {"name": "HSE06 perturbation theory, with the ions held, on the structure from r²SCAN", "program": "dft", "known_error": "In our tests of HSE06 on 19 crystals without moments, the electronic permittivity was typically 2% from the measured one, and at worst 35% too low."}, "notes": ["The indices and the reflectance, at normal incidence, hold well below the gap and above the vibrations, and the polarisability is by Clausius and Mossotti's relation. A single permittivity is a mean over directions, and the single index and the reflectance follow from the mean electronic permittivity. The principal indices are listed lowest first, and the birefringence is their spread.", "Tensors have x along a and y in the plane of a and b, and a Born tensor is that of the atom at its site's listed position, with a row for each direction of the field.", "The structure's stability wasn't tested in HSE06.", "The values leave out spin–orbit coupling.", "The remaining notes are on the crystal's structure and ground state.", "r²SCAN puts Cu's and Ag's filled d levels too high, so such a compound's gap is typically 0.6 to 1.1 eV too narrow, and can close."], "caution": "Some of these results are doubtful; see the notes after them.", "structure": {"cell": {"a": 5.627, "c": 11.701}, "sites": [["Ag", "4d", 0, 0.5, 0.25], ["Hg", "2a", 0, 0, 0], ["Ge", "2b", 0, 0, 0.5], ["S", "8i", 0.2232, 0.2232, 0.3837]], "relaxed_in": "r²SCAN", "starting_structure": "a calculated one from the Alexandria database"}, "values": {"electronic_permittivity": 6.59, "refractive_index": 2.57, "principal_refractive_indices": [2.539, 2.581, 2.581], "birefringence": 0.042, "reflectance_below_the_gap": 0.193, "electronic_polarisability_Å3_per_formula_unit": 28.8, "electronic_permittivity_tensor": [[6.66, 0, 0], [0, 6.66, 0], [0, 0, 6.45]], "born_charges_e": [{"site": "Ag", "mean": 1.15, "tensor": [[1.06, -0.11, 0], [0.11, 1.06, 0], [0, 0, 1.33]]}, {"site": "Hg", "mean": 2.68, "tensor": [[3.1, 0, 0], [0, 3.1, 0], [0, 0, 1.84]]}, {"site": "Ge", "mean": 2.96, "tensor": [[3.21, 0, 0], [0, 3.21, 0], [0, 0, 2.47]]}, {"site": "S", "mean": -1.99, "tensor": [[-2.11, -0.82, 0.31], [-0.82, -2.11, 0.31], [0.17, 0.17, -1.74]]}]}, "ground_state": {"method": "r²SCAN", "program": "dft", "energy_above_hull_meV_per_atom": 11, "magnetic_order": "none"}, "notes_on_the_results": {"notes": ["The field's first k-mesh was too coarse, so HSE06's response is from a finer one.", "Where the gap without exact exchange is narrow or closed, as it is here, HSE06's electronic permittivity can be far off.", "The remaining notes are on the crystal's structure and ground state.", "The crystal lies 11 meV per atom above another structure of this formula, one from the Materials Project in space group Pc."]}, "run_times": {"this_property": ["HSE06 single point (8 atoms, 75 k-points): 20 s on 16 vCPUs (AMD EPYC).", "HSE06 DFPT permittivity and Born charges with their ground state, 2 runs (8 atoms): 9.4 min (75 k-points) and 17 min (6×6×6 k-mesh, 6×6×6 k-mesh for the field's response in a reduced basis, 10×10×10 k-mesh for the sum of the electric susceptibility, 3×3×3 k-mesh for the exact exchange in that response) on 32 vCPUs (AMD EPYC).", "Together these used 14 vCPU-hours."]}}